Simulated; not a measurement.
{"property": "adsorption energy", "adsorbate": "SnEt4", "adsorbate_name": "tetraethyltin", "adsorbate_formula": "C8H20Sn", "surface": "α-cristobalite SiO₂(101) with 4.9 single silanols per nm²", "series": ["Adsorption of compounds of Sn on α-cristobalite SiO₂(101) with 4.9 single silanols per nm², changing the ligands", "Adsorption of SnEt4 on the metals, nitrides and oxides that meet in selective deposition, changing the surface"], "definition": "The energy of the slab with one adsorbate, less those of the relaxed clean slab and the free adsorbate, so that a negative one means binding. It has no zero-point, thermal or spin–orbit term.", "method": "Plane-wave PAW DFT, with a dipole correction and Gaussian smearing of 0.01 eV, extrapolated to none. r²SCAN+rVV10 relaxed the slabs at a cutoff of 570 eV with the Γ point. rev-vdW-DF2, RPBE-D3, HSE06-D3 and ωB97M-V are self-consistent single points on those structures, at 510 eV (570 for ωB97M-V). D3 is the dftd3 library's, with zero damping for RPBE and Becke–Johnson damping for HSE06. The free adsorbate is in a box, at Γ, relaxed from a conformer that the learned potential OrbMol chose. The DFT code's cutoffs are the middle of a smooth edge, and its single points have its search for lower electronic states. The slab's runs have no spin, and that with the adsorbate was tested for a magnetic state.", "slab": "The slab was cut from the bulk crystal, with two sheets of tetrahedra. Its lowest layers are held at the bulk's places, and their cut bonds are capped with H. Its top was annealed with the learned potential PET-MAD-S 1.6, and r²SCAN+rVV10 then chose among several forms. Its cell has 64 O, 32 Si and 16 H, and one adsorbate on one side, which is 0.61 per nm².", "search": "The learned potential PET-MAD with D3 and another learned potential proposed poses from 240 starts and 48 further moves. DFT took a few steps in 10 trials, and went on to relax 4. The search was for the whole molecule, and didn't look for its reactions, whose products may lie much lower. Starts were put in contact, so a barrier may lie between the gas and a structure here.", "known_errors": "Against 14 measured energies of small molecules on hydroxylated silica, r²SCAN+rVV10 failed our check. It missed them by 0.51 eV on average (95% of their mean), mostly binding too strongly, and changes between like cases by 0.30 eV (326%). The other methods' errors in the energies were 83% in rev-vdW-DF2, 78% in RPBE-D3, 101% in HSE06-D3 and 93% in ωB97M-V. All but one of those cases set a powder against the best site of a small patch of glass, which has deep hollows and strained Si. They leave out additions across a Si–O bond, by a rule made after the first results. On quartz, the one crystal, r²SCAN+rVV10's error was 5%. None of those adsorbates had Sn. In 76 adsorptions of molecules on silicon and, less often, its oxide and nitride, mostly weak ones, the mean differences from our values corrected to CCSD(T) were 8% (0.05 eV) for r²SCAN+rVV10, 10% for rev-vdW-DF2, 12% for ωB97M-V, 15% for RPBE-D3 and 17% for HSE06-D3. In 70 random cases, two searches that were at least as thorough as this one differed by over 0.05 eV in five (by up to 1.2 eV, or about 50%), and in a sixth only one of them found a minimum with the molecule whole. So a lower structure is missed in a few per cent or more. In 25 cases, 1.3 to 2 times the area moved the energy by 0.02 eV on average (1%), and 0.19 at most. In 27 cases on nine crystalline faces, a slab half as thick again moved it by 0.01 eV on average (1%) and 0.08 at most, but on rutile TiO₂(110) the thickness moved it by up to 0.3 eV (12%).", "adsorption_energy_eV": {"r²SCAN+rVV10": -0.7, "rev-vdW-DF2": -0.57, "RPBE-D3": -0.65, "HSE06-D3": -0.76, "ωB97M-V": -0.73}, "agreement": "The 5 functionals agree on the sign. They span 0.19 eV, or 27% of r²SCAN+rVV10's value.", "log10_of_the_desorption_rate_per_s": {"about": "Only an estimate, which takes the binding energy for the barrier. Its prefactor of 1e16 per second is assumed, and could be off by two or three powers of ten. Each 0.1 eV of error in the energy is about another, and r²SCAN+rVV10 mostly binds too strongly, so the true rate is probably higher, and may lie outside the range. A reaction may come first.", "150 °C": {"r²SCAN+rVV10": 8, "range_over_the_functionals": [7, 9]}, "300 °C": {"r²SCAN+rVV10": 10, "range_over_the_functionals": [9, 11]}}, "in_r²SCAN+rVV10": {"geometry": {"about": "A bond here is a distance within 0.4 Å of the sum of two covalent radii, or 0.3 Å with H.", "binding": "No atom of it is within bonding distance of the surface, and it has no ordinary hydrogen bond.", "pair_that_comes_nearest_to_a_bond_ang": {"adsorbate C to surface H": 2.39}, "height_of_its_lowest_C_over_the_outermost_O_ang": 1.31, "largest_move_in_the_slab_but_for_H_ang": {"O": 0.22}, "shortest_distance_to_its_periodic_images_ang": 6.08}, "parts_of_the_energy_eV": {"straining_the_slab": 0.07, "straining_the_adsorbate": 0.05, "between_its_periodic_images_without_the_slab": 0.0, "joining_the_two_in_those_shapes": -0.82}, "rVV10's_term_within_the_whole_eV": -0.46, "bader_charges_e": {"net_on_the_adsorbate's_atoms": 0.03}, "dipole_of_the_free_adsorbate_debye": 0.14, "shift_of_the_vacuum_level_on_adsorption_eV": -0.2, "structure": {"about": "In Å, from the slab's nearest atom, with z along the outward normal.", "cell_ang": [[12.857, 0.0, 0.0], [-2.052, 12.692, 0.0], [0.0, 0.0, 32.0]], "adsorbate": ["Sn 1.82 -3.51 2.18", "C 4.82 -4.30 1.96", "C 3.95 -3.12 2.39", "H 4.66 -4.57 0.91", "H 5.88 -4.08 2.09", "H 4.60 -5.19 2.55", "H 4.20 -2.21 1.84", "H 4.12 -2.88 3.45", "C 1.92 -4.91 4.93", "C 1.05 -3.90 4.18", "H 1.97 -5.87 4.41", "H 2.95 -4.55 5.04", "H 1.54 -5.11 5.94", "H 1.01 -2.95 4.72", "H 0.03 -4.26 4.09", "C -0.84 -2.17 1.43", "C 0.66 -1.87 1.33", "H -1.46 -1.38 0.98", "H -1.16 -2.28 2.47", "H -1.09 -3.10 0.91", "H 0.99 -1.78 0.30", "H 0.93 -0.94 1.85", "C 0.25 -6.09 1.56", "C 1.40 -5.27 0.98", "H -0.65 -5.49 1.71", "H 0.50 -6.52 2.53", "H -0.01 -6.94 0.91", "H 2.30 -5.88 0.90", "H 1.16 -4.93 -0.03"], "nearest_atoms_of_the_slab": ["H 0.00 0.00 0.00", "H -1.89 -6.19 0.09", "H 4.30 -2.67 -0.35", "H 6.93 -3.41 -0.21", "O 0.29 -1.58 -2.21", "O 1.29 -8.86 -0.34", "H 3.15 -0.30 -0.28", "O 1.66 -3.74 -2.40", "O 3.39 -2.65 -0.71", "O -0.85 -3.93 -1.67", "O -2.50 -5.56 -0.30", "H -1.07 -9.15 -0.30", "O -0.41 0.52 -0.71", "O 2.88 -7.11 -1.67", "O 6.62 -2.51 -0.35", "O 0.29 -7.26 -2.10", "O 4.03 -4.76 -2.22", "O 7.16 -5.86 -0.68", "O 3.10 0.66 -0.30", "Si -0.57 -0.21 -2.15", "Si 0.18 -3.14 -2.63", "O -1.98 -9.14 -0.63", "Si 1.62 -8.12 -1.75", "Si 3.20 -3.37 -2.16", "Si -2.13 -4.92 -1.75", "H 1.67 -9.74 -0.22", "O -2.09 -0.66 -2.47", "H 8.05 -5.93 -0.31"]}}, "orbital_levels_from_the_vacuum_eV": {"about": "A thin slab's edges differ from a thick crystal's, and may be those of either face. An empty level within 1.2 eV of the vacuum is left out.", "r²SCAN+rVV10": {"clean_slab_over_the_whole_zone": {"highest_filled": -8.31, "lowest_empty": -1.59}, "free_adsorbate": {"highest_filled": -6.04}, "with_the_adsorbate_on_the_mesh": {"highest_filled": -6.07, "lowest_empty": -1.36, "shares_of_those_on_the_adsorbate": [0.99, 0.11]}}, "HSE06": {"clean_slab_over_the_whole_zone": {"highest_filled": -9.17, "lowest_empty": -1.4}, "free_adsorbate": {"highest_filled": -6.6}, "with_the_adsorbate_on_the_mesh": {"highest_filled": -6.61, "shares_of_those_on_the_adsorbate": [0.99]}}}, "runs_below": "They are those on the slab with its adsorbate, and any that ran out of memory. The references' had like inputs, and are left out with their warnings. The first steps were stopped after six on purpose, which the DFT code can call a failure.", "run_times": ["run in the DFT code that needed more memory, 3 runs: 44 to 107 s each on 8 vCPUs (AMD EPYC).", "relaxations with a learned potential, and not DFT (141 atoms): 58 s on one shared H100.", "search for poses with the learned potential PET-MAD-S 1.6.0 and D3 (141 atoms): 2,097 s on 16 vCPUs (Intel Xeon).", "r²SCAN+rVV10 first steps from several poses in the DFT code, 3 runs (141 atoms): 169 to 503 s each on 8 vCPUs (AMD EPYC).", "r²SCAN+rVV10 relaxation, 4 runs (141 atoms): 30 to 462 s each on 8 vCPUs (AMD EPYC, Intel Xeon).", "r²SCAN+rVV10 single point, 2 runs (141 atoms): 96 to 200 s each on 16 vCPUs (AMD EPYC, Intel Xeon).", "rev-vdW-DF2 and RPBE single points (141 atoms): 72 s on 8 vCPUs (AMD EPYC).", "HSE06 single point (141 atoms): 14 s on one H200.", "ωB97M-V single point (141 atoms): 20 s on one H200."]}